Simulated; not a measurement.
{"formula": "NaLiHSiB3O8", "space_group": "P2_1/c", "property": "relaxed structure and ground state", "method": {"name": "PBE+D3", "program": "dft", "in_general": "The crystal is relaxed with density functional theory in a plane-wave PAW code, using PBE+D3, with spin. That is PBE, a GGA functional, with the D3(BJ) correction for dispersion forces. DFT starts from a learned potential's guess (PET-MAD or PET-OMat) where that lies near the starting structure, and from the starting structure too where the guess goes far. A few collinear magnetic orders are tried wherever a moment survives, and the relaxation keeps the starting symmetry unless such an order lowers it. All this is at 0 K, for perfectly ordered crystals, without zero-point energy, spin–orbit coupling or a Hubbard U."}, "values": {"volume_Å3_per_atom": 9.94, "density_g_per_cm3": 2.44, "formation_energy_eV_per_atom": -2.378, "band_gap_eV": 5.41, "least_direct_gap_eV": 5.41, "magnetic_order": "none"}, "structure": {"cell": {"a": 6.763, "b": 13.859, "c": 7.689, "beta": 124.16}, "sites": [["Na", "4e", 0.025, 0.008, 0.2407], ["Li", "4e", 0.4584, 0.1993, 0.1275], ["H", "4e", 0.3058, 0.6151, 0.0512], ["Si", "4e", 0.0446, 0.7472, 0.7093], ["B", "4e", 0.2317, 0.1512, 0.6827], ["B", "4e", 0.3198, 0.6496, 0.5839], ["B", "4e", 0.4625, 0.0048, 0.7136], ["O", "4e", 0.0259, 0.1527, 0.7051], ["O", "4e", 0.125, 0.6577, 0.3605], ["O", "4e", 0.1866, 0.2229, 0.5213], ["O", "4e", 0.2466, 0.0514, 0.6155], ["O", "4e", 0.2773, 0.715, 0.7112], ["O", "4e", 0.3188, 0.5456, 0.6449], ["O", "4e", 0.4518, 0.1729, 0.8821], ["O", "4e", 0.4649, 0.5923, 0.165]], "relaxed_in": "PBE+D3", "starting_structure": "a measured one from the Crystallography Open Database", "before_relaxation": {"space_group": "P2_1/c", "cell": {"a": 6.762, "b": 13.802, "c": 7.688, "beta": 124.09}, "sites": [["Na", "4e", 0.0267, 0.0094, 0.2456], ["Li", "4e", 0.462, 0.1995, 0.1383], ["H", "4e", 0.301, 0.6007, 0.064], ["Si", "4e", 0.0378, 0.7461, 0.7048], ["B", "4e", 0.2096, 0.1602, 0.6623], ["B", "4e", 0.308, 0.6507, 0.584], ["B", "4e", 0.471, 0.0022, 0.714], ["O", "4e", 0.0267, 0.1517, 0.7127], ["O", "4e", 0.115, 0.6584, 0.3491], ["O", "4e", 0.1843, 0.2241, 0.5105], ["O", "4e", 0.2543, 0.0506, 0.6239], ["O", "4e", 0.2673, 0.7182, 0.7102], ["O", "4e", 0.3154, 0.544, 0.648], ["O", "4e", 0.4511, 0.1725, 0.8802], ["O", "4e", 0.4701, 0.5949, 0.1638]]}}, "measured": ["Measured at 298 K: a = 6.762 Å, b = 13.802 Å, c = 7.688 Å and β = 124.09° (Whitfield et al., Acta Crystallographica B, 2007; COD 2102838). The relaxed volume is 0.4% larger. In the measured cell, the relaxed fractional coordinates put every atom within 0.24 Å of its measured place. One Si atom's 4 nearest O in the measured crystal lie at a mean of 1.59 Å, and in the relaxed one the same atoms lie at a mean of 1.64 Å. Either the calculation or the measurement may be at fault, since published coordinates are often much less sure than the cell."], "notes_on_the_results": {"notes": ["Relaxed NaLiHSiB₃O₈: space group P2_1/c, 60 atoms in the primitive cell, 9.94 Å³ per atom, 2.44 g/cm³", "Neighbours: Na has 6 O at 2.25 to 2.75 Å [2 more O at 3.24 to 3.31 Å]. Li has 4 O at 1.88 to 2.02 Å [LiO₄, with angles of 102, 105, 120 and 121°; 1 more O at 2.66 Å]. H has 1 O at 0.98 Å, and faces 1 O at 2.05 Å (O–H···O 174°). Si has 4 O (3 at 1.63 and 1 at 1.65 Å) [SiO₄ tetrahedron, angles 106 to 114°]. B1 and B2 have 4 O at 1.45 to 1.52 Å. B3 has 3 O (2 at 1.37 and 1 at 1.40 Å). O1 and O2 have 1 B at 1.47 to 1.50 Å, 1 Si at 1.63 to 1.65 Å (B–O–Si 124 to 128°) and 1 Na at 2.25 to 2.33 Å. O3 and O5 have 1 B at 1.48 Å, 1 Si at 1.63 Å (B–O–Si 135°) and 1 Li at 1.88 to 1.91 Å. O4 and O6 have 2 B at 1.37 to 1.52 Å (117 to 120° apart) and 2 Na at 2.46 to 2.75 Å. O7 has 2 B at 1.45 Å (120° apart) and 1 Li at 1.90 Å. O8 has 1 H at 0.98 Å, 1 B at 1.40 Å and 1 Li at 2.02 Å. The shortest Li–Si distance is 2.95 Å, Na–B 3.00 Å, Na–Si 3.48 Å, Na–Na 3.53 Å and Si–Si 3.85 Å.", "DFT ends in this structure both from the starting structure and from a learned potential's guess.", "Formation energy: −2.378 eV per atom, from bcc Na (space group Im-3m), bcc Li (space group Im-3m), H₂ molecules, Si (space group Fd-3m), α-rhombohedral B (space group R-3m) and O₂ molecules.", "Magnetism: no moments survive from a start with parallel spins.", "Band gap (PBE+D3): 5.41 eV, direct, at Γ."]}, "run_times": {"this_calculation": ["The learned potential PET-MAD, first guess at the structure, which DFT may not use (60 atoms): 22 s on 4 vCPUs (AMD EPYC).", "PBE+D3 single point, 3 runs (60 atoms): from 10 s (18 k-points, spin-polarised) to 19 s (72 k-points) on 16 vCPUs (AMD EPYC), summing to 39 s.", "PBE+D3 relaxation, 2 runs (60 atoms, 7 steps): 9 s (12 k-points) and 13 s (18 k-points) on 16 vCPUs (AMD EPYC).", "PBE+D3 single point with band energies, 2 runs (60 atoms, 18 k-points): 18 s (bands at 7 k-points) and 27 s (bands at 72 k-points) on 16 vCPUs.", "s-dftd3, D3 dispersion energies at several volumes (60 atoms): 1 s on 4 vCPUs (AMD EPYC).", "Together these used 30 vCPU-minutes."]}}